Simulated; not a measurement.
{"property": "binding energies and charge levels of a defect pair", "host": "cubic BN", "formula": "BN", "space_group": "F-43m", "defect": "C on a site of B next to O on a site of N", "symbol": "C_B–O_N", "method": "The defects' values and the gaps are calculated by DFT, and not measured. The main ones are the hybrid HSE06's, with PBE0's and r²SCAN's beside them where those were obtained. The program is the DFT code, a plane-wave PAW code, at 420 eV, with one mean-value k-point in each supercell. In every functional the cell is held at r²SCAN's lattice, and the host's sites and the distances between them are r²SCAN's. At each charge r²SCAN relaxed many starts in the small cell (sites, bonds made or broken, spins and random moves), and the best of those in the main cell. HSE06 then relaxed the best few at the charges that might be stable, with further starts where a carrier might settle on one atom. PBE0, whose gap is wider, relaxed HSE06's lowest states again. Charged cells have Kumagai and Oba's correction (Phys. Rev. B 89, 195205), by our own code, with the static permittivity. Band edges are the perfect crystal's in the same functional, a hybrid's from a coarse mesh plus r²SCAN's change to a fine one, and they aren't shifted to the measured gap. As a check of the size, r²SCAN's lowest structures were relaxed again in the large cell. There is no spin–orbit coupling, dispersion term or vibrational energy. Each run's spin is collinear and fixed. Open shells with no net spin were tried only on dangling bonds in a covalent crystal, or where some moments had turned over by themselves. Holes on separate anions were mostly tried only with parallel spins, so their net spin is undecided.", "known_error": "Against 60 measured levels of pairs, most of them in Si and none a deep one in an oxide, this method's HSE06 missed by 0.09 eV on average and by at most 0.42, so close levels or spins may be in the wrong order, and 14 of the 60 came out metastable or at or beyond a band's edge. Against 18 measured binding energies HSE06 missed by 0.21 eV on average and by at most 0.74, nearly always binding too strongly. Other functionals' values weren't checked against measurements. Levels in wide-gap oxides and nitrides are probably less sure, since they move with the share of exact exchange. The large cell moved about 95% of r²SCAN's levels and bindings by 0.09 eV or less, though it tends to move a layered host's further. Searching 61 defects again, with three times the random moves, found a lower state in HSE06 for 5 of them, by 0.2 to 0.5 eV, and at 7 of 183 stable charges.", "definitions": "The two parts are nearest neighbours of their kinds of site, except where an atom has left its site and joins them, and an interstitial lies beside its partner or on an atom beside it. A binding energy is the separate parts' energy less the pair's, so it's positive where they attract. At a fixed charge the parts share it in the cheapest way that their counted states allow, which may leave a hole (h⁺) or an electron (e⁻) to the crystal. At a given Fermi level each has its own stable charge, and electrons come and go at that level. A neutral defect is the lowest of its neutral state and its charged ones with their carriers given to the crystal, at the band's edge or self-trapped. Each charge has the lowest sites, shape and spin that were found for it, so a level may join states on unlike sites. Levels are thermodynamic. Stable charges, structures and unlabelled values are HSE06's. A level at or just beyond an edge is of a localised state, and may lie inside the real gap, above all where HSE06's is too narrow. Another functional's values are for the same charges, from its own valence band, and may lie outside its own gap. They're left out where no such state was obtained in it, or its lowest isn't counted. A state isn't counted if a carrier has over 30% of its weight spread on the far half of the atoms, so shallow, hydrogen-like levels are missing, and such a donor or acceptor shows as charged across the gap. Nor is one in which the host breaks down at an extreme charge, by joining its anions with more holes than the parts bring or by further atoms leaving their sites, though most that have a milder charge's shape do count, as do most pairs with v_O at +2. Such states weren't searched in full. A state's energy is its cell's less the perfect cell's, with its electrons exchanged at the valence band's top and no reservoir for its atoms. Its nearest atoms are in Å from its middle. An atom's moment is the spin in its share of the cell, which can be a neighbour's dangling bond's. A small v is a vacancy.", "notes_with_values_in_HSE06_unless_they_name_another_method": ["Some of these results are doubtful; see the notes after them."], "band_gap_eV": {"HSE06": 5.79, "PBE0": 6.56, "r2SCAN": 5.0}, "binding_energies": {"at_fixed_charge": [{"reaction": "C_B(+1) + O_N(+1) → C_B–O_N(+2)", "binding_eV": {"HSE06": -1.57, "PBE0": -1.57, "r2SCAN": -1.52, "r2SCAN_in_the_large_cell": -1.52}}, {"reaction": "C_B(0) + O_N(+1) → C_B–O_N(+1)", "binding_eV": {"HSE06": 1.85, "PBE0": 1.86, "r2SCAN": 1.77, "r2SCAN_in_the_large_cell": 1.78}}, {"reaction": "C_B(-1) + O_N(+1) → C_B–O_N(0)", "binding_eV": {"HSE06": 2.72, "PBE0": 2.7, "r2SCAN": 2.63, "r2SCAN_in_the_large_cell": 2.63}}, {"reaction": "C_B(-1) + O_N(0) → C_B–O_N(-1)", "binding_eV": {"HSE06": 2.49, "PBE0": 2.51, "r2SCAN": 2.51, "r2SCAN_in_the_large_cell": 2.52}}, {"reaction": "C_B(-1) + O_N(-1) + e⁻ → C_B–O_N(-3)", "binding_eV": {"HSE06": 2.16}}], "by_fermi_level_in_HSE06": [{"fermi_level": "the valence band's top", "reaction": "C_B(+1) + O_N(+1) → C_B–O_N(+2)", "binding_eV": {"HSE06": -1.57}}, {"fermi_level": "mid-gap", "reaction": "C_B(+1) + O_N(+1) + e⁻ → C_B–O_N(+1)", "binding_eV": {"HSE06": -0.53}}, {"fermi_level": "the conduction band's bottom", "reaction": "C_B(-1) + O_N(-1) + e⁻ → C_B–O_N(-3)", "binding_eV": {"HSE06": 2.16}}], "between_neutral_defects_in_HSE06": {"binding_eV": {"HSE06": 3.12}, "with_their_carriers_in_the_crystal": []}, "further_apart_in_r2SCAN": {"charge": 2, "about": "Some pairings beyond nearest neighbours, on the nearest pair's kinds of site, each relaxed once at its spin, with no search. A negative energy means that it's bound more strongly.", "pairings": [{"sites_apart_Å": 2.99, "energy_above_the_nearest_pair_eV": {"r2SCAN": -0.89}}]}}, "stable_charges_in_HSE06": [2, 1, 0, -1, -3], "charge_transition_levels": [{"transition": "(+2/+1)", "above_valence_band_eV": {"HSE06": 1.85, "PBE0": 2.23, "r2SCAN": 1.24, "r2SCAN_in_the_large_cell": 1.23}, "below_conduction_band_in_HSE06_eV": 3.94}, {"transition": "(+1/0)", "above_valence_band_eV": {"HSE06": 4.15, "PBE0": 4.55, "r2SCAN": 3.66, "r2SCAN_in_the_large_cell": 3.66}, "below_conduction_band_in_HSE06_eV": 1.64}, {"transition": "(0/-1)", "above_valence_band_eV": {"HSE06": 5.65, "PBE0": 6.02, "r2SCAN": 4.91, "r2SCAN_in_the_large_cell": 4.89}, "below_conduction_band_in_HSE06_eV": 0.14}, {"transition": "(-1/-3)", "above_valence_band_eV": {"HSE06": 5.76, "PBE0": 6.14, "r2SCAN": 5.08, "r2SCAN_in_the_large_cell": 5.1}, "below_conduction_band_in_HSE06_eV": 0.03}], "levels_of_metastable_charges_between": [{"transition": "(-2/-3)", "above_valence_band_eV": {"HSE06": 5.71, "r2SCAN": 5.06}, "below_conduction_band_in_HSE06_eV": 0.09}], "parts_alone": {"C_B": {"stable_charges_in_HSE06": [1, -1], "charge_transition_levels": [{"transition": "(+1/-1)", "above_valence_band_eV": {"HSE06": 5.15, "PBE0": 5.53, "r2SCAN": 4.53, "r2SCAN_in_the_large_cell": 4.52}, "below_conduction_band_in_HSE06_eV": 0.65}], "levels_of_metastable_charges_between": [{"transition": "(+1/0)", "above_valence_band_eV": {"HSE06": 5.28, "PBE0": 5.66, "r2SCAN": 4.53, "r2SCAN_in_the_large_cell": 4.54}, "below_conduction_band_in_HSE06_eV": 0.52}, {"transition": "(0/-1)", "above_valence_band_eV": {"HSE06": 5.02, "PBE0": 5.39, "r2SCAN": 4.52, "r2SCAN_in_the_large_cell": 4.51}, "below_conduction_band_in_HSE06_eV": 0.77}]}, "O_N": {"stable_charges_in_HSE06": [1, -1], "charge_transition_levels": [{"transition": "(+1/-1)", "above_valence_band_eV": {"HSE06": 5.41, "PBE0": 5.8, "r2SCAN": 4.83, "r2SCAN_in_the_large_cell": 4.83}, "below_conduction_band_in_HSE06_eV": 0.38}], "levels_of_metastable_charges_between": [{"transition": "(+1/0)", "above_valence_band_eV": {"HSE06": 5.42, "PBE0": 5.82, "r2SCAN": 4.78, "r2SCAN_in_the_large_cell": 4.78}, "below_conduction_band_in_HSE06_eV": 0.37}, {"transition": "(0/-1)", "above_valence_band_eV": {"HSE06": 5.4, "PBE0": 5.77, "r2SCAN": 4.87, "r2SCAN_in_the_large_cell": 4.88}, "below_conduction_band_in_HSE06_eV": 0.39}]}}, "states": [{"method": "HSE06", "charge": 2, "stable_for_fermi_levels_eV": [0.0, 1.85], "net_spin_μB": 0, "structure": "One C lies on a 4-fold site of B, with 3 N at 1.47 Å and 1 O at 1.55 Å. One O lies on a 4-fold site of N, with 1 C at 1.55 Å and 3 B at 1.71 Å. Those two atoms are 1.55 Å apart.", "energy_eV": {"HSE06": -275.49}, "of_which_Kumagai_Oba_correction_eV": 1.019, "nearest_atoms": ["C -0.45 0.45 0.45", "O 0.45 -0.45 -0.45", "N 0.46 1.27 1.27", "N -1.27 -0.46 1.27", "N -1.27 1.27 -0.46", "B -0.48 -1.47 -1.47", "B 1.47 -1.47 0.48", "B 1.47 0.48 -1.47"]}, {"method": "HSE06", "charge": 1, "stable_for_fermi_levels_eV": [1.85, 4.15], "net_spin_μB": 1, "structure": "One C lies 0.35 Å from a 4-fold site of B, with 3 N at 1.44 Å. One O lies on a 4-fold site of N, with 3 B at 1.53 Å. Those two atoms are 2.16 Å apart. Its largest moments, in μB, are 0.68 on C.", "energy_eV": {"HSE06": -273.635}, "of_which_Kumagai_Oba_correction_eV": 0.253, "nearest_atoms": ["C 0.62 -0.62 0.62", "O -0.62 0.62 -0.62", "N 1.33 -1.33 -0.41", "N 1.33 0.41 1.33", "N -0.41 -1.33 1.33", "B -1.43 -0.40 -1.42", "B 0.40 1.42 -1.42", "B -1.43 1.43 0.40"]}, {"method": "HSE06", "charge": 0, "stable_for_fermi_levels_eV": [4.15, 5.65], "net_spin_μB": 0, "structure": "One O lies 0.32 Å from a 4-fold site of N, with 3 B at 1.50 Å. One C lies 0.40 Å from a 4-fold site of B, with 3 N at 1.46 Å. Those two atoms are 2.29 Å apart.", "energy_eV": {"HSE06": -269.482}, "of_which_Kumagai_Oba_correction_eV": 0, "nearest_atoms": ["O -0.66 0.66 -0.66", "C 0.66 -0.66 0.66", "N 1.36 -1.36 -0.42", "N 1.36 0.42 1.36", "N -0.42 -1.36 1.36", "B -1.42 -0.39 -1.42", "B -1.42 1.42 0.39", "B 0.39 1.42 -1.42"], "next_state_found": {"method": "HSE06", "higher_by_eV": {"HSE06": 0.02}, "net_spin_μB": 0, "structure": "One C lies 0.67 Å from a 4-fold site of B, with 3 N at 1.47 to 1.48 Å and 1 B at 1.61 Å. One O lies on a 4-fold site of N, with 3 B at 1.53 Å. Those two atoms are 2.42 Å apart. Of the host's other atoms, these have drawn apart: B–N from 1.56 to 2.10 Å."}}, {"method": "HSE06", "charge": -1, "stable_for_fermi_levels_eV": [5.65, 5.76], "net_spin_μB": 1, "structure": "One C lies 0.66 Å from a 4-fold site of B, with 2 N at 1.43 Å and 1 B at 1.58 Å. One O lies 0.42 Å from a 4-fold site of N, with 3 B at 1.46 to 1.52 Å. Those two atoms are 2.10 Å apart. Of the host's other atoms, these have drawn apart: B–N from 1.56 to 2.34 Å. Its largest moments, in μB, are 0.66 on C.", "energy_eV": {"HSE06": -263.828}, "of_which_Kumagai_Oba_correction_eV": 0.235, "nearest_atoms": ["C 0.40 -0.40 0.88", "O -0.40 0.40 -0.88", "N 1.59 0.22 1.39", "N -0.21 -1.59 1.39", "B -1.16 -0.65 -1.55", "B 0.65 1.16 -1.55", "B -0.69 0.69 0.59", "B 0.72 1.16 2.26", "B -1.16 -0.72 2.26"], "next_state_found": {"method": "HSE06", "higher_by_eV": {"HSE06": 2.64}, "net_spin_μB": 1, "structure": "One C lies 0.45 Å from a 4-fold site of N, with 1 O at 1.23 Å and 2 B at 1.53 Å. One O lies 0.86 Å from a 4-fold site of N, with 1 C at 1.23 Å and 1 B at 1.43 Å. A 4-fold site of B is empty, 1.60 Å from the C and 1.24 Å from the O. Those two atoms are 1.23 Å apart. Its largest moments, in μB, are 0.34 on N, 0.34 on N and 0.16 on O."}}, {"method": "HSE06", "charge": -2, "stable_for_fermi_levels_eV": null, "net_spin_μB": 0, "structure": "One C lies 0.46 Å from a 4-fold site of N, with 1 O at 1.22 Å and 2 B at 1.52 Å. One O lies 0.80 Å from a 4-fold site of N, with 1 C at 1.22 Å and 1 B at 1.38 Å. A 4-fold site of B is empty, 1.64 Å from the C and 1.34 Å from the O. Those two atoms are 1.22 Å apart.", "energy_eV": {"HSE06": -258.009}, "of_which_Kumagai_Oba_correction_eV": 1.018}, {"method": "HSE06", "charge": -3, "stable_for_fermi_levels_eV": [5.76, 5.79], "net_spin_μB": 1, "structure": "One C lies 0.45 Å from a 4-fold site of N, with 1 O at 1.27 Å and 2 B at 1.48 Å. One O lies 0.84 Å from a 4-fold site of N, with 1 C at 1.27 Å and 1 B at 1.33 Å. A 4-fold site of B is empty, 1.70 Å from the C and 1.37 Å from the O. Those two atoms are 1.27 Å apart. Its largest moments, in μB, are 0.62 on C.", "energy_eV": {"HSE06": -252.3}, "of_which_Kumagai_Oba_correction_eV": 2.301, "nearest_atoms": ["C 0.85 -0.19 -0.19", "O -0.39 -0.39 -0.39", "B -0.70 -1.31 -1.31", "B 1.48 -1.22 0.67", "B 1.48 0.67 -1.22", "N 0.56 1.55 1.55", "N -1.48 1.60 -0.44", "N -1.48 -0.44 1.60", "N -1.47 -0.35 -2.24", "N -1.47 -2.24 -0.35"]}, {"method": "HSE06", "charge": -4, "stable_for_fermi_levels_eV": null, "net_spin_μB": 0, "structure": "One O lies 0.77 Å from a 4-fold site of B, with 1 C at 1.35 Å and 1 B at 1.39 Å. One C lies 0.34 Å from a 4-fold site of N, with 1 O at 1.35 Å and 3 B at 1.50 Å. Those two atoms are 1.35 Å apart. Of the host's other atoms, these have drawn apart: N–B from 1.56 to 2.22 Å.", "energy_eV": {"HSE06": -245.677}, "of_which_Kumagai_Oba_correction_eV": 4.024}], "search": {"charges_tried": [-4, -3, -2, -1, 0, 1, 2, 3, 4], "r2SCAN_relaxations_in_the_small_cell": 383, "r2SCAN_relaxations_in_the_main_cell": 30, "HSE06_relaxations": 11}, "host_crystal": {"lattice": "relaxed in r²SCAN", "primitive_cell_Å": ["1.8048 -1.8048 0.0000", "-1.8048 0.0000 -1.8048", "1.8048 1.8048 0.0000"], "atoms_Å": ["B 0.0000 0.0000 0.0000", "N 0.9024 -0.9024 -0.9024"], "static_permittivity_in_r2SCAN_xx_yy_zz": [6.9, 6.9, 6.9], "supercells": {"small": {"atoms": 96, "nearest_image_Å": 8.8}, "main": {"atoms": 216, "nearest_image_Å": 10.8, "matrix": [[-3, 0, 3], [-3, 0, -3], [-3, -6, -3]], "k_point": [0.23, -0.23, -0.25]}, "large": {"atoms": 512, "nearest_image_Å": 14.4}}}, "notes_on_the_results": {"notes_with_values_in_HSE06_unless_they_name_another_method": ["C_B–O_N(-3) has rearranged so that the C lies 0.45 Å from a site of N, so its binding and levels aren't those of a plain pair on nearest sites.", "C_B–O_N(-3) has more electrons than such parts usually hold, near the conduction band, so some may be the host's own."]}, "run_times": ["search of many r²SCAN relaxations, four at a time, in the small cell, 13 runs (96 atoms): 206 to 799 s each on 16 vCPUs (AMD EPYC).", "r²SCAN relaxation, in the main cell, 32 runs: 24 to 139 s each on 8 vCPUs (AMD EPYC).", "HSE06 band edges, in the primitive cell (2 atoms): 5 s on 32 vCPUs (AMD EPYC).", "r²SCAN band edges, in the primitive cell, 2 runs (2 atoms): 6 to 28 s each on 32 vCPUs (AMD EPYC).", "HSE06 relaxation, in the main cell, 12 runs: 4 to 10 s each on one H100.", "r²SCAN relaxation, in the large cell, 6 runs: 4 to 8 s each on one H100.", "PBE0 relaxation, in the main cell, 6 runs: 4 to 6 s each on one H100.", "PBE0 band edges, in the primitive cell (2 atoms): 5 s on 32 vCPUs (AMD EPYC)."]}